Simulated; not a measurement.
{"formula": "NiHfON", "space_group": "P2_1/m", "property": "a calculation that gave no result", "of": {"calculation": "magnetocrystalline anisotropy", "settings": {"functional": "r2SCAN", "self-consistent": false}}, "method": {"name": "magnetocrystalline anisotropy, for the crystal as relaxed in r²SCAN", "program": "dft"}, "caution": "The crystal's structure or ground state is in some doubt; see the notes after the results.", "structure": {"cell": {"a": 3.13, "b": 3.428, "c": 7.808, "beta": 90.44}, "sites": [["Ni", "2e", 0.2473, 0.25, 0.0634], ["Hf", "2e", 0.7545, 0.25, 0.6668], ["O", "2e", 0.2504, 0.25, 0.4885], ["N", "2e", 0.7482, 0.25, 0.2065]], "relaxed_in": "r²SCAN", "starting_structure": "a calculated one from the Open Quantum Materials Database"}, "ground_state": {"method": "r²SCAN", "program": "dft", "energy_above_hull_meV_per_atom": 504, "magnetic_order": "antiferromagnetic"}, "notes_on_the_results": {"notes": ["The anisotropy is not settled, since the spins' response to spin–orbit coupling could not be solved.", "The remaining notes are on the crystal's structure and ground state.", "The crystal's structure is within 0.1 Å of space group Pmmn.", "The crystal's relaxation began in space group P4/nmm with 8 atoms in the primitive cell, and didn't keep that symmetry.", "DFT often gives a metal weak moments that the real one lacks, so this one's may not be real.", "Against the structure on which the magnetic orders were first compared, the lowest one's relaxation strains the crystal by up to 4.8% and shifts atoms by up to 0.50 Å."]}, "run_times": {"this_calculation": ["r²SCAN single point with force-theorem magnetic anisotropy, stopped by an error (16 atoms, 270 k-points, spin-polarised): 60 s on 16 vCPUs (AMD EPYC)."]}}